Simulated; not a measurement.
{"formula": "AlN", "space_group": "P6_3mc", "property": "the optical frequencies, with the atoms that move in each", "method": {"name": "lattice dynamics at Γ, starting from the crystal as relaxed in revPBE", "program": "our DFT code", "run_in": "revPBE", "as_run": ["Our DFT code calculated the vibrations at Γ by perturbation theory in revPBE, for the relaxed crystal."], "in_general": "The harmonic frequencies at the zone centre of the primitive cell are calculated in the ground state's own method and magnetic order, for a metal or an insulator. They leave out the longitudinal shift, anharmonicity and the rest of the zone, so they can't show that a crystal is stable. Against 15 or more crystals' measurements, r²SCAN's and HSE06's highest frequency was typically 2 or 3% off, more if soft. Our DFT code gives the force constants, or VASP the forces on displaced atoms, from which our own scripts take them. The scripts impose the crystal's symmetry and the acoustic sum rule, and find the modes."}, "notes": ["Our DFT code calculated the vibrations at Γ by perturbation theory in revPBE, for the relaxed crystal."], "structure": {"cell": {"a": 3.145, "c": 5.042}, "sites": [["Al", "2b", "1/3", "2/3", 0], ["N", "2b", "1/3", "2/3", 0.3815]], "relaxed_in": "revPBE", "starting_structure": "a measured one from the Crystallography Open Database"}, "values": {"lowest_optical_vibration_at_Γ_in_cm⁻¹": 236, "highest_vibration_at_Γ_without_the_longitudinal_shift_in_cm⁻¹": 697}, "notes_on_the_results": {"notes": ["Optical vibrations at Γ in cm⁻¹, each with the element that has the largest share of its kinetic energy: 236 (×2, 71% Al), 529 (100% Al), 585 (66% N), 626 (×2, 71% N), 639 (×2, 66% N), 697 (100% N). In a polar crystal these are the transverse frequencies.", "Each element's frequency in cm⁻¹, if one of its atoms moved in every primitive cell, all in step, with the other atoms held, as a root mean square over sites and directions: Al 404 and N 554. That leaves out the forces between an atom and its own copies, the nearest 3.1 Å away, so an atom that moved alone could be far faster. The root mean square of all the frequencies at Γ, with the three acoustic ones as zero, is 485 cm⁻¹."]}, "run_times": {"this_calculation": ["Our DFT code, revPBE DFPT Γ-point phonons with their ground state (4 atoms, 245 k-points): 3 s on 4 vCPUs (Intel Xeon)."]}}